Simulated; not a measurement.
{"formula": "C20H10Cl2N2O2", "space_group": "P-1", "property": "relaxed structure and formation energy", "method": {"name": "r²SCAN+rVV10", "program": "dft", "known_error": "On molecular and organic crystals with hydrogen in our tests, none with a Hubbard U, it put 14 formation energies 0.1 eV per atom below their measured enthalpies, and made volumes 5% too small, on average. Its competing phases and elements may have used any of our builds. Put on one zero, their energies agreed within 0.13 meV per atom in nine of ten, but about one magnetic run in fifty ended in another state."}, "notes": ["The hull is built from a list of measured and predicted phases of these elements, in the same method. Most of those were relaxed by a learned potential and then loosely by DFT, which in a few left the potential's cell as it was.", "The formation energy leaves out zero-point energy, which matters with so much hydrogen, and in our tests those of compounds rich in N–H bonds lay 0.06 to 0.19 eV per atom below their measured enthalpies.", "The cohesive energy is relative to free atoms, and not to free molecules.", "An organic compound can lie far above the hull and still keep, since its bonds change only over high barriers.", "The groups are judged by their atoms' distances, and leave out bonds to metals.", "A label such as C1 counts that element's sites, in the structure's order.", "The formation energy is relative to graphite, H₂ molecules, O₂ molecules, N₂ molecules and Cl₂ molecules.", "Our list of phases has no other structure of this formula, so none was compared."], "caution": "Some of these results are doubtful; see the notes after them.", "values": {"formation_energy_eV_per_atom": -0.135, "energy_above_hull_meV_per_atom": 247, "cohesive_energy_eV_per_atom": 5.56, "band_gap_eV": 1.35, "gap_is_direct": false, "least_direct_gap_eV": 1.38, "density_g_per_cm3": 1.78, "volume_Å3_per_atom": 9.86, "magnetic_order": "none", "covalent_groups_of_non_metals_per_formula_unit": {"C20H10Cl2N2O2": 1}, "dimensions_of_bonding": 0, "is_polar": false, "nearest_neighbours_Å": {"H–N": 1.02, "C–H": 1.08, "C–O": 1.24, "C–N": 1.36, "C–C": 1.37, "C–Cl": 1.74}, "neighbours": {"C1, C7, C9 and C10": "1 H at 1.08 Å and 2 C at 1.37 to 1.41 Å (C–C–C 120 to 121°)", "C2 and C3": "3 C at 1.39 to 1.46 Å", "C4": "1 O at 1.24 Å and 2 C at 1.45 and 1.46 Å", "C5 and C8": "1 N at 1.36 to 1.37 Å and 2 C at 1.39 to 1.42 Å", "C6": "2 C at 1.37 and 1.40 Å (121° apart) and 1 Cl at 1.74 Å", "H1, H2, H4 and H5": "1 C at 1.08 Å", "H3": "1 N at 1.02 Å, facing 1 O at 1.88 Å (N–H···O 158°)", "O": "1 C at 1.24 Å", "N": "1 H at 1.02 Å and 2 C at 1.36 and 1.37 Å (C–N–C 123°)", "Cl": "1 C at 1.74 Å"}, "lowest_mixture_of_other_formulas": [{"formula": "C", "share_of_atoms": 0.542}, {"formula": "NH4Cl", "space_group": "P-43m", "share_of_atoms": 0.333, "formation_energy_eV_per_atom": -0.706, "structure_is_from": "the Materials Project"}, {"formula": "H2O", "space_group": "R-3", "share_of_atoms": 0.083, "formation_energy_eV_per_atom": -1.067, "structure_is_from": "the Materials Project"}, {"formula": "CO2", "space_group": "Pa-3", "share_of_atoms": 0.042, "formation_energy_eV_per_atom": -1.384, "structure_is_from": "the Materials Project"}], "energy_above_that_mixture_meV_per_atom": 247}, "measured": ["Measured at 93 K: a = 3.782 Å, b = 5.831 Å, c = 16.754 Å, α = 94.96°, β = 95.14° and γ = 90.66° (Senju et al., Acta Crystallographica E, 2005; COD 2206514). The relaxed volume is 3.2% smaller. In the measured cell, the relaxed fractional coordinates put every atom but H within 0.04 Å of its measured place, and every H within 0.17 Å. A measured place of H is often rough, above all where it was found with X-rays, which hardly see H and put it too near the atom that it is bonded to.", "Measured: volume 10.48 Å³/atom (300 K, diffraction).", "Measured: volume 10.15 Å³/atom (93 K, diffraction).", "Measured: volume 10.18 Å³/atom (93 K, diffraction)."], "structure": {"cell": {"a": 3.743, "b": 5.739, "c": 16.68, "alpha": 95.91, "beta": 95.17, "gamma": 89.54}, "sites": [["C", "2i", 0.0031, 0.2528, 0.2167], ["C", "2i", 0.0297, 0.8611, 0.714], ["C", "2i", 0.0592, 0.121, 0.4338], ["C", "2i", 0.1275, 0.2435, 0.3642], ["C", "2i", 0.1284, 0.0955, 0.5778], ["C", "2i", 0.1354, 0.8475, 0.8577], ["C", "2i", 0.1836, 0.214, 0.5114], ["C", "2i", 0.211, 0.0784, 0.7212], ["C", "2i", 0.3062, 0.0664, 0.8661], ["C", "2i", 0.343, 0.1799, 0.7986], ["H", "2i", 0.14, 0.4198, 0.2237], ["H", "2i", 0.3278, 0.3786, 0.5201], ["H", "2i", 0.3967, 0.3407, 0.6592], ["H", "2i", 0.4099, 0.1444, 0.9254], ["H", "2i", 0.4756, 0.3488, 0.8051], ["O", "2i", 0.3131, 0.4245, 0.3716], ["N", "2i", 0.2558, 0.1873, 0.6542], ["Cl", "2i", 0.0918, 0.7038, 0.943]], "relaxed_in": "r²SCAN+rVV10", "before_relaxation": {"source": "a measured one from the Crystallography Open Database", "space_group": "P-1", "cell": {"a": 3.782, "b": 5.831, "c": 16.754, "alpha": 94.96, "beta": 95.14, "gamma": 90.66}, "sites": [["C", "2i", 0.0028, 0.2508, 0.2154], ["C", "2i", 0.0289, 0.8613, 0.7146], ["C", "2i", 0.0593, 0.1196, 0.433], ["C", "2i", 0.127, 0.2428, 0.3631], ["C", "2i", 0.1295, 0.0945, 0.5772], ["C", "2i", 0.1353, 0.8474, 0.8575], ["C", "2i", 0.1848, 0.2109, 0.5105], ["C", "2i", 0.2108, 0.0758, 0.7207], ["C", "2i", 0.3063, 0.0652, 0.8646], ["C", "2i", 0.344, 0.1755, 0.7974], ["H", "2i", 0.1216, 0.3963, 0.219], ["H", "2i", 0.3095, 0.3546, 0.5175], ["H", "2i", 0.3743, 0.3173, 0.6584], ["H", "2i", 0.3947, 0.1346, 0.9161], ["H", "2i", 0.4616, 0.3215, 0.8022], ["O", "2i", 0.3114, 0.4225, 0.3697], ["N", "2i", 0.2577, 0.1846, 0.6531], ["Cl", "2i", 0.0912, 0.7058, 0.9436]]}}, "notes_on_the_results": {"notes": ["DFT reaches this structure both by itself and after a learned potential has taken the relaxation's first steps. No distortion of lower symmetry was looked for, except any that an order of spins or orbitals brings, so the crystal may be unstable against one.", "The strongest bonds, judged by their lengths, form separate C₂₀H₁₀O₂N₂Cl₂ groups, and the shortest contact between those is H–O at 1.88 Å. Between atoms other than H it is O–N at 2.85 Å.", "No moments survive from a start with parallel spins.", "The band gap is indirect, from a point near k = (0.29, 0.43, −0.47) to the zone-boundary point k = (0.5, −0.5, 0). The least direct gap lies at the zone-boundary point k = (0.5, 0.5, −0.5). Here k is in the reciprocal axes of the conventional cell.", "In our tests on crystals of molecules, so narrow a gap in r²SCAN+rVV10 was typically 25 to 40% narrower than HSE06's, which may itself be too narrow."]}, "run_times": {"relaxation_and_ground_state": ["The learned potential PET-MAD, first guess at the structure, which DFT may not use (36 atoms): 20 s on 4 vCPUs (AMD EPYC).", "r²SCAN+rVV10 single point, 2 runs (36 atoms, spin-polarised): 10 s (24 k-points) and 11 s (30 k-points) on 16 vCPUs (Intel Xeon).", "r²SCAN+rVV10 relaxation, 5 runs (36 atoms): from 8 s (30 k-points, 2 steps) to 24 s (120 k-points, 2 steps) on 16 vCPUs, summing to 76 s.", "r²SCAN+rVV10 single point with band energies, 3 runs (36 atoms, 30 k-points): from 11 s (bands at 30 k-points) to 17 s (bands at 104 k-points) on 16 vCPUs (Intel Xeon), summing to 44 s.", "Together these used 39 vCPU-minutes."]}}